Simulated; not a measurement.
{"formula": "Sc5TiIn6", "space_group": "Immm", "property": "Bader charges", "method": {"name": "r²SCAN, with Bader's analysis of the density", "program": "our DFT code", "known_error": "In our tests on over 100 crystals, our DFT code's and VASP's mean charges of an element differed by 0.01 e in the median, and by about 0.3 e at most, in perchlorates, where our DFT code's match a calculation with all the electrons."}, "notes": ["Sites are numbered by element in the order of the structure's list, and are given only where an element's atoms differ by 0.05 e or more.", "A Bader charge is not an oxidation state: in a salt it's usually smaller, and in an alloy it also counts how the atoms share the space.", "Our own script averages the atoms' charges, and gives any maximum of the density on a bond between two like atoms of a non-metal or metalloid to those atoms.", "Electrons between the atoms, as in an electride, count as an atom's unless the density has a maximum there.", "The remaining notes are on the crystal's structure and ground state.", "r²SCAN can give a metal moments that are too large, or that the real one lacks, and can choose the wrong order."], "structure": {"cell": {"a": 4.459, "b": 8.77, "c": 13.361}, "sites": [["Sc", "2a", 0, 0, 0], ["Sc", "4i", 0, 0, 0.3396], ["Sc", "4j", 0.5, 0, 0.1679], ["Ti", "2d", 0.5, 0, 0.5], ["In", "4h", 0, 0.2503, 0.5], ["In", "8l", 0, 0.2503, 0.1657]], "relaxed_in": "r²SCAN", "starting_structure": "a calculated one from the Alexandria database"}, "values": {"mean_charges_e": {"Sc": 1.27, "Ti": 0.77, "In": -1.19}, "charges_of_unlike_sites_e": {"Sc1": 1.24, "Sc2": 1.3, "Sc3": 1.26}, "mean_basin_volumes_Å3": {"Sc": 13.5, "Ti": 16.0, "In": 29.6}}, "ground_state": {"method": "r²SCAN", "program": "our DFT code", "energy_above_hull_meV_per_atom": 0, "magnetic_order": "antiferromagnetic"}, "run_times": {"this_property": ["Our DFT code, r²SCAN single point with Bader charges (24 atoms, 200 k-points, spin-polarised): 56 s on 16 vCPUs (AMD EPYC)."]}}